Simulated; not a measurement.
{"formula": "La5AuSe8", "space_group": "I-4", "property": "refractive index and optical absorption", "method": {"name": "r²SCAN+rVV10 by independent particles, moved to HSE06's gap, without excitons, local fields, phonons or spin–orbit coupling", "program": "dft", "known_error": "In our tests on 54 crystals with direct gaps over 1.2 eV, it missed the refractive index measured below the gap by 3% on average, while Abbe numbers were about a quarter too high, and absorption near the edge was often only half the measured."}, "notes": ["If p, d or f levels of Au form a band edge, spin–orbit coupling mixes them, which can brighten a weak or forbidden transition, though not one that parity forbids. r²SCAN+rVV10 misplaces the f levels of La, so the transitions from or to them are unreliable.", "The onsets share the error of HSE06's gap. In our tests on 150 semiconductors to which it gave 1 to 4 eV, HSE06 missed the measured gap by 0.3 eV on average, and was up to about 1 eV too narrow in ionic ones.", "Coordinates of k are in the reciprocal axes of the conventional cell."], "caution": "Some of these results are doubtful; see the notes after them.", "values": {"refractive_index_at_long_wavelengths": 2.97, "electronic_permittivity": 8.84, "refractive_index_at_589_nm": 3.79, "refractive_index_at_589_nm_by_polarisation": {"across c": 3.98, "along c": 3.38}, "birefringence_at_long_wavelengths": 0.143, "birefringence_at_589_nm": 0.605, "abbe_number": null, "onset_of_direct_absorption_at_1_per_μm_eV": 2.11, "onset_above_band_gap_eV": 0.59, "onset_of_direct_absorption_at_10_per_μm_eV": 2.3, "direct_absorption_at_589_nm_per_μm": 0, "efficiency_of_an_ideal_solar_cell_0.5_μm_thick_by_direct_absorption_percent": 13.7}, "structure": {"cell": {"a": 8.951, "c": 9.176}, "sites": [["La", "2a", 0, 0, 0], ["La", "8g", 0.1308, 0.251, 0.6148], ["Au", "2c", 0, 0.5, 0.25], ["Se", "8g", 0.0632, 0.1876, 0.2927], ["Se", "8g", 0.0802, 0.3169, 0.9303]], "relaxed_in": "r²SCAN+rVV10", "starting_structure": "a calculated one from the Alexandria database"}, "ground_state": {"method": "r²SCAN+rVV10", "program": "dft", "energy_above_hull_meV_per_atom": 87, "magnetic_order": "none"}, "notes_on_the_results": {"notes": ["Every transition is moved up by 0.49 eV, which makes the least direct gap 2.11 eV, as in HSE06. The band gap in HSE06 is 1.52 eV, and without phonons nothing is absorbed between the two.", "The transition across r²SCAN+rVV10's least direct gap, at a point near k = (0.29, 0.31, 0.05), is weak: its Kane energy 2|p|²/m is 0.39 eV, as a mean over polarisations (0.57 across c and 0.02 along c). The first transition at that point whose mean Kane energy is 1 eV or more lies 1.52 eV higher.", "Up to 9 eV, the mean ε₂, smoothed by 0.1 eV, has a peak of 11 at 4.7 eV.", "The mean index rises by 0.0287 from 656 to 486 nm, for an Abbe number of 97.4, which doesn't count, since the crystal absorbs at or near those wavelengths.", "Sunlight (AM1.5G) offers 28.3 mA/cm² above the band gap of 1.52 eV, of which a film 500 nm thick on a mirror, with no reflection at its front, absorbs 12.4 by direct transitions. With only the radiative loss of a perfect absorber with that gap, a film's efficiency would be 13.7%. With so indirect a gap a real film also absorbs with a phonon's help, as silicon does, and could be far more efficient.", "Spin–orbit coupling, which is left out, narrows the least direct gap by 0.06 eV, and may move the onsets by as much. The absorption at 589 nm could then be much stronger.", "The remaining notes are on the crystal's structure and ground state.", "At its size, the gap in r²SCAN+rVV10 is typically 20 to 40% too narrow, by our tests, and can be under half the real one."]}, "run_times": {"this_property": ["HSE06 single point with band energies (14 atoms, 45 k-points, bands at 6 k-points): 74 s on 16 vCPUs (AMD EPYC).", "r²SCAN+rVV10 single point with independent-particle optics (14 atoms, 4×4×4 k-mesh, 228 bands, k·p interpolation between the k-points): 2.4 min on 4 vCPUs (AMD EPYC).", "r²SCAN+rVV10 single point with independent-particle optics (14 atoms, 4×4×4 k-mesh, 1 k-point for the optics, 86 empty bands): 45 s on 4 vCPUs (AMD EPYC).", "Together these used 32 vCPU-minutes."]}}